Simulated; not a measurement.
{"formula": "CuAl3As2Se2", "space_group": "P-4m2", "property": "point defect", "of": {"defect": "Cu vacancy"}, "method": {"name": "HSE06 supercell at one k-point, with the atoms held where r²SCAN left them after a search in PBEsol, and corrected for its size", "program": "VASP 6.6.1, with our DFT code for the band gap and the permittivities, and pydefect 0.10.1 for the correction", "known_error": "This sort of defect wasn't checked systematically, but donors' levels deeper than 0.1 eV were 0.3 eV from measured ones on average, and anion vacancies' 0.5 eV."}, "notes": ["Charges from +1 to −1 were calculated, in a supercell of 64 atoms whose images lie 11.2 Å apart. There, at one mean-value k-point, away from Γ, VASP relaxed six defect structures with PBEsol, and then, with r²SCAN, the best at each charge that the defect held. A relaxation stops, often at its first step in the second functional, once it is predicted to gain under 4 meV more in the first or 8 meV in the second, and that gain is counted. One that runs out of steps may have up to 50 meV left. The size correction (after Kumagai and Oba) uses a static permittivity of 9.4 to 9.7 by axis.", "A shallow level's depth isn't the hybrid's own, since the model takes its mass and permittivity from the study in r²SCAN.", "The remaining notes are on the crystal's structure and ground state.", "r²SCAN puts Cu's and Ag's filled d levels too high, so such a compound's gap is typically 0.6 to 1.1 eV too narrow, and can close."], "caution": "Some of these results are doubtful; see the notes after them.", "structure": {"cell": {"a": 3.972, "c": 11.271}, "sites": [["Cu", "1a", 0, 0, 0], ["Al", "1d", 0, 0, 0.5], ["Al", "2f", 0.5, 0.5, 0.2469], ["As", "2g", 0, 0.5, 0.3728], ["Se", "2g", 0, 0.5, 0.8779]], "relaxed_in": "r²SCAN", "starting_structure": "a calculated one, made by putting other elements into a structure from the Materials Project or the Crystallography Open Database and relaxing it with the learned potential PET-OMat"}, "values": {"host_band_gap_eV": 2.03, "stable_charges": [0, -1], "transition_levels": [{"charges": "0/-1", "above_valence_band_eV": 0.14, "below_conduction_band_eV": 1.89, "kind": "shallow acceptor"}]}, "ground_state": {"method": "r²SCAN", "program": "our DFT code", "energy_above_hull_meV_per_atom": 10, "magnetic_order": "none"}, "notes_on_the_results": {"notes": ["VASP then ran HSE06 on two of the defect's structures and on the perfect cell, with the atoms held. Those are the states that were stable in r²SCAN or might become so, and the hybrid hasn't tested any other charge. The valence-band top is the perfect cell's highest level, moved by r²SCAN's step from its k-point to the true top, and the gap of 2.0 eV is HSE06's by our DFT code.", "As the Fermi level rises through the gap, the defect's charge goes from 0 to −1. (0/−1) is shallow: no deeper state of its hole was found, and a hydrogen-like model with a calculated band mass of 0.93 free-electron masses binds it by roughly 0.14 eV. No positive state was found to be stable in the gap.", "Counting from the valence-band top, the study from r²SCAN's energies, in the same gap, has (0/−1) shallow, about 0.14 eV from the valence-band top by a hydrogen-like model.", "At a charge of −1, its 4 nearest Se (at first 2.42 Å away) move about 0.05 Å inwards.", "In HSE06 some of the charge is in a band at a charge of 0, so that state is left out.", "These further numbers aren't settled. A state at a charge of 0 isn't counted, since some of the charge is in a band. If it is counted, then by HSE06's own states, at 0 and −1, (0/−1) lies 0.18 eV above the valence-band top. The energy of so spread a hole depends on the cell. At its one k-point, the perfect crystal's highest filled level lies 0.08 eV below the valence-band top, and the hole gains up to 0.09 eV by exchange with itself."]}, "run_times": {"this_property": ["Our DFT code, r²SCAN single point (8 atoms, 50 k-points): 8 s on 4 vCPUs (AMD EPYC).", "Our DFT code, HSE06 single point with band energies (8 atoms, 147 k-points, bands at 3 k-points): 88 s on 16 vCPUs (AMD EPYC).", "Our DFT code, r²SCAN single point with band energies (8 atoms, 150 k-points, bands at 4 k-points): 13 s on 4 vCPUs (AMD EPYC).", "Our DFT code, r²SCAN DFPT Γ-point phonons, permittivity and Born charges with their ground state (8 atoms, 128 k-points, further k-points of its own for the field's response): 41 s on 16 vCPUs (AMD EPYC).", "pydefect, finite-size charge corrections, 6 runs: 2 to 3 s each on 4 vCPUs (AMD EPYC), summing to 13 s.", "Its runs, timed or not, include those on the perfect crystal, and the semilocal search for the defect's structures."]}}